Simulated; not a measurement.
{"formula": "YFe2", "space_group": "Fd-3m", "property": "phonon-limited electrical resistivity", "method": {"name": "Harmonic phonons and their coupling to each spin's electrons by linear response in PBEsol, without spin–orbit coupling, and then the Boltzmann equation with the spins held in the ground state's order, whose result our own script scales to the converged plasma energies", "program": "dft", "known_error": "It leaves out magnons and disorder of the spins, and in our tests it gave 0.24 to 0.79 times the measured resistivities of seven magnets that are ordered at 300 K, and Fe's current a polarisation of 21%, against 77% measured in a film (arXiv:2412.20531)."}, "notes": ["The mesh of phonons stands for a supercell 12 Å wide.", "The current is shared between the spins by Ziman's formula, as if only phonons scattered, and no collision flipped a spin.", "Magnons and disorder of the spins are left out. They add to the resistivity and mix the two spins' currents, the more so the nearer the ordering temperature is, which isn't calculated here.", "A magnet's phonons are interpolated plainly, with no correction from the mesh for the Fermi surface, which can put λ a fifth or more off.", "These numbers are for spins that are held in order, which can itself make directions differ. If the real crystal orders only below 300 K, or not at all, then at 300 K its current isn't polarised, and any disordered moments may scatter more than the phonons do.", "It's in PBEsol since we don't run r²SCAN's linear response on magnets.", "The remaining notes are on the crystal's structure and ground state.", "r²SCAN puts the magnetic metals Cr, Fe and Co too low in energy beside many of their compounds, so one that has been made can seem unstable, most of all where that element is among its competing phases.", "r²SCAN can give a metal moments that are too large, or that the real one lacks, and can choose the wrong order."], "caution": "Some of these results are doubtful; see the notes after them.", "structure": {"origin_choice": 2, "cell": {"a": 7.36}, "sites": [["Y", "8a", 0.125, 0.125, 0.125], ["Fe", "16d", 0.5, 0.5, 0.5]], "relaxed_in": "r²SCAN", "starting_structure": "a calculated one from the Materials Project"}, "values": {"resistivity_300K_microohm_cm": 26, "current_weighted_mean_free_path_300K_nm": 4.6, "currents_spin_polarisation_towards_the_majority_percent": 0, "carriers_by_spin": {"majority": {"plasma_energy_eV": 2.8, "states_at_fermi_level_per_eV_per_atom": 0.52, "electron_phonon_coupling_lambda": 0.33, "transport_electron_phonon_coupling": 0.35}, "minority": {"plasma_energy_eV": 2.6, "states_at_fermi_level_per_eV_per_atom": 0.37, "electron_phonon_coupling_lambda": 0.32, "transport_electron_phonon_coupling": 0.32}}}, "measured": ["The measured Curie temperature is 545 K (quoted by Haldar et al., arXiv:0810.5017, 2008)."], "ground_state": {"method": "r²SCAN", "program": "dft", "energy_above_hull_meV_per_atom": 56, "magnetic_order": "ferrimagnetic"}, "notes_on_the_results": {"notes": ["The values aren't for the structure given, but for the one to which it relaxes again in PBEsol, where its volume is 9.3% smaller. The moments within its atoms' spheres are 36% below the ground state's, and its net moment is 2.85 μB per formula unit, against the ground state's 3.70.", "Any mean free path isn't scaled to the converged plasma energies, and its convergence wasn't checked. With an eighth of the points on the mesh for the Fermi surface, the resistivity differs by 1%. For any spin that carries much of the current, the full mesh's density of states is within 3% of the converged one. The phonons' own mesh wasn't refined. At q = (0.5, 0.5, 0.5) in the reciprocal axes of the cell that is given, where a distortion would double the primitive cell, the phonons are merely interpolated, so an instability there could be missed.", "In PBEsol the crystal relaxed again to a volume 9% smaller than the ground state's. So a difference from a value for the structure given may be partly the structure's."]}, "run_times": {"this_property": ["PBEsol single point, 2 runs (6 atoms, spin-polarised): 5 s (5×5×5 k-mesh) and 8 s (1,024 k-points) on 4 vCPUs (AMD EPYC).", "PBEsol relaxation (6 atoms, 7×7×7 k-mesh, spin-polarised, 5 steps): 9 s on 4 vCPUs (AMD EPYC).", "PBEsol DFPT electron–phonon coupling with its ground state and Boltzmann resistivity (6 atoms, 432 k-points, 16-point q-mesh, 8,192-point fine k- and q-mesh, spin-polarised): 12 min on 16 vCPUs (AMD EPYC).", "Together these used 3.1 vCPU-hours."]}}